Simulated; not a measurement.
{"formula": "Zr2ZnAl3", "space_group": "P6_3/mmc", "property": "magnetic moments under pressure", "method": {"name": "r²SCAN, from cells of slightly less and more volume with the shape and atoms relaxed, at 0 K", "program": "dft", "known_error": "In our tests of r²SCAN on three strongly magnetic metals, the net moment's fall with pressure was within 12% of the measured one in two of them, but three times too small in YFe₂, and in 29 crystals whose d ln m/d ln V was 1 or more, another meta-GGA found no magnetic order in half, and typically differed by a factor of two in the rest."}, "caution": "The crystal's structure or ground state is in some doubt; see the notes after the results.", "values": {"log_moment_slope_with_log_volume": 11.1, "hydrostatic_bulk_modulus_GPa": 119}, "structure": {"cell": {"a": 5.297, "c": 8.545}, "sites": [["Zr", "4f", "1/3", "2/3", 0.0682], ["Zn", "2a", 0, 0, 0], ["Al", "6h", 0.8296, 0.6592, 0.25]], "relaxed_in": "r²SCAN", "starting_structure": "a calculated one from the Alexandria database"}, "ground_state": {"method": "r²SCAN", "program": "dft", "energy_above_hull_meV_per_atom": 16, "magnetic_order": "ferromagnetic", "kind_of_order_is_decided_in_this_method": false}, "notes_on_the_results": {"notes": ["With 2% less and more volume (steps of 0.02 in ln V), and the shape and atoms relaxed, in the same magnetic order, the pressure changes by +2.47 and −2.28 GPa, which is a bulk modulus of 119 GPa. Each 1% of volume changes a by 0.33% and c by 0.33%.", "The integral of the spin density's size, which is 0.08 μB per atom, changes by −25.93% when squeezed and by +18.28% when stretched, so d ln m/d ln V is 11.05. The net moment changes by −0.098 and +0.067 μB per formula unit.", "The remaining notes are on the crystal's structure and ground state.", "The crystal lies 16 meV per atom above another structure of this formula, one from the Materials Project in space group R-3m.", "The magnetic order is undecided, since the lowest states are too close to rank with confidence. DFT often gives a metal weak moments that the real one lacks, so this one's may not be real."]}, "run_times": {"this_property": ["r²SCAN relaxation in a fixed cell, 6 runs (12 atoms, 600 k-points, spin-polarised): from 18 s to 69 s (both of those: 3 steps) on 16 vCPUs, summing to 4.2 min."]}}